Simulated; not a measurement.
{"material": "Ba₀.₅Sr₀.₅TiO₃/K₀.₅Ag₀.₅NbO₃ on SrTiO₃(001)", "family": "junctions of perovskite oxides", "design": {"substrate": "SrTiO3", "face": "001", "first": "Ba0.5Sr0.5TiO3", "second": "K0.5Ag0.5NbO3"}, "junction": "Ba₀.₅Sr₀.₅TiO₃/K₀.₅Ag₀.₅NbO₃ on SrTiO₃(001)", "structure": "perovskite", "substrate": "SrTiO₃", "face": "(001)", "method": {"program": "dft", "version": "0.2.0 for most permittivities and relaxations of superlattices", "settings": "PAW at 520 eV. Each layer is relaxed in r²SCAN as a strained bulk crystal. Its band edges are those of a dielectric-dependent hybrid, which is PBE0 with its share of exact exchange set once to the inverse of the layer's electronic permittivity in r²SCAN. r²SCAN adds the shifts from a finer k-mesh and from spin–orbit coupling. The potentials at the atoms of an r²SCAN superlattice line up the two layers, whose middles are held while the interfaces relax, and the barriers are the mean of its two interfaces'."}, "check_against_measurements": {"summary": "The barrier for holes was compared with five measured junctions (Schafranek et al., 2011; Treske et al., 2015; Baniecki et al., 2017; Kim et al., 2019; Hoffmann et al., 2026), which are too few for a verdict. Two of the five are photoemission values that their authors think 0.3 and 0.4 eV too small, and two more junctions were left out since laboratories disagree. Its mean error was 0.58 eV in a value, more than the measured values' mean size of 0.34 eV, and 0.43 eV in a change between two junctions, which beats predicting no change (0.73 eV) only through one of the five. Two barriers calculated as 1.1 eV were measured as 0.16 and 0.30 eV, and one calculated as −0.54 eV as 0.15 eV. HSE06, which hadn't been chosen beforehand, did better on the same five, with 0.37 eV in a value and 0.16 eV in a change. The barrier for electrons did worse than predicting no change, with a mean error of 1.2 eV on six junctions, whose values were derived from valence offsets and gaps, or from tunnelling fits that their authors call underestimates (Kim et al., 2017 and 2019; Cho et al., 2021). Alloys and the gaps are unchecked.", "properties": {"barrier for holes": {"bar": "missed, with too few cases, an error in a change of 0.43 eV, against a bar of 0.35 and 0.73 for predicting no change, and an error in a value of 0.58 eV, against a bar of 0.17", "least_change_taken_as_resolved": "0.75 eV"}}, "failed": {"barrier for electrons": "an error in a change of 0.83 eV, against a bar of 0.13 and 0.27 for predicting no change"}}, "warnings": "An alloy is one small ordered cell, the interfaces are undoped, and the atoms don't vibrate. Whether a layer could be grown, or would relax its strain, separate or take another structure, is untested. Each bulk layer keeps a centre of inversion, so a ferroelectric is calculated unpolarised. The superlattice's free planes can polarise. In five junctions with a titanate, barring their moves in the plane changed the r²SCAN line-up by up to 0.05 eV. Relaxed in the DFT code's r²SCAN, eleven alloys' lattice constants lay from 0.1% below to 0.8% above the interpolated ones, so an alloy's strains can be out by that much. Two B cations in equal amounts are in rock-salt order, whose gap may be far from a random alloy's. The layers share an AO plane at one interface and a BO₂ plane at the other, and the barriers are the mean of the two. Those planes leave no charge even where the cations' valences differ, so any electron gas is left out.", "definitions": "The barrier for electrons is the second layer's conduction edge less the first's, and that for holes is the first's valence edge less the second's. Of the four methods, the last is the result, and the only one that the check against measurements speaks of. The substrate only sets the lattice in the plane. Strain is positive under tension, against a lattice that in an alloy is interpolated linearly between calculated ones.", "barriers_from_the_first_layer_into_the_second_eV": {"r²SCAN": {"electrons": -0.302, "holes": -0.217}, "HSE06": {"electrons": -0.478, "holes": -0.12}, "dielectric-dependent hybrid": {"electrons": -0.446, "holes": -0.234}, "that hybrid with spin–orbit coupling": {"electrons": -0.436, "holes": -0.276}}, "calculated_alignment": "straddling (type I)", "layers": [{"material": "Ba₀.₅Sr₀.₅TiO₃", "is_an_ordered_model_of_an_alloy": true, "strains_along_the_cell_vectors_in_the_plane_percent": [-1.11, -1.11], "principal_strains_in_the_plane_percent": [-1.11, -1.11], "strain_along_the_growth_percent": 0.75, "mean_bonds_A": {"Ti–O": 1.965}, "mean_B_O_B_angles_degrees": {"in the plane": 178.3, "across the plane": 180.0}, "electronic_permittivity_r2scan": 5.83, "share_of_exact_exchange": 0.172, "orbitals_of_the_edges_r2scan": {"valence": {"O 2p": 0.999}, "conduction": {"Ti 3d": 1.0}}, "gap_eV": {"r²SCAN": 2.208, "HSE06": 3.28, "dielectric-dependent hybrid": 3.312, "that hybrid with spin–orbit coupling": 3.3}, "structure_before_relaxing_A": {"symbols": ["O", "O", "O", "O", "O", "O", "O", "O", "O", "O", "O", "O", "Ti", "Ti", "Ti", "Ti", "Ba", "Sr", "Ba", "Sr"], "cell": [[5.524, 0.0, 0.0], [0.0, 5.524, 0.0], [0.0, 0.0, 7.953082]], "positions": [[1.2429, 1.5191, -0.198822], [4.0049, 1.2429, 0.198822], [1.5191, 4.2811, -0.198822], [4.2811, 4.0049, 0.198822], [0.276207, 0.0, 1.98827], [2.485793, 2.762, 1.98827], [1.2429, 1.5191, 4.175363], [4.0049, 1.2429, 3.777719], [1.5191, 4.2811, 4.175363], [4.2811, 4.0049, 3.777719], [-0.276207, 0.0, 5.964811], [3.038207, 2.762, 5.964811], [0.0, 0.0, 0.0], [2.762, 2.762, 0.0], [0.0, 0.0, 3.976541], [2.762, 2.762, 3.976541], [2.762, 0.0, 1.98827], [0.0, 2.762, 1.98827], [2.762, 0.0, 5.964811], [0.0, 2.762, 5.964811]]}, "structure_after_relaxing_A": {"symbols": ["O", "O", "O", "O", "O", "O", "O", "O", "O", "O", "O", "O", "Ti", "Ti", "Ti", "Ti", "Ba", "Sr", "Ba", "Sr"], "cell": [[5.524, 0.0, 0.0], [0.0, 5.524, 0.0], [0.0, 0.0, 7.959382]], "positions": [[1.359975, 1.402015, 7.959351], [4.16397, 1.401981, 8.1e-05], [1.36003, 4.122019, 7.959301], [4.164025, 4.121985, 3.1e-05], [-1e-05, -0.000132, 1.989845], [2.761975, 2.762056, 1.989845], [1.359975, 1.402015, 3.979722], [4.16397, 1.401981, 3.97961], [1.36003, 4.122019, 3.979772], [4.164025, 4.121985, 3.97966], [5.52401, 0.000132, 5.969536], [2.762025, 2.761944, 5.969536], [0.0, -0.0, 0.0], [2.762, 2.762, 0.0], [0.0, -0.0, 3.979691], [2.762, 2.762, 3.979691], [2.761997, -3e-05, 1.989845], [3.3e-05, 2.76202, 1.989845], [2.762003, 3e-05, 5.969536], [-3.3e-05, 2.76198, 5.969536]]}}, {"material": "K₀.₅Ag₀.₅NbO₃", "is_an_ordered_model_of_an_alloy": true, "strains_along_the_cell_vectors_in_the_plane_percent": [-1.41, -1.41], "principal_strains_in_the_plane_percent": [-1.41, -1.41], "strain_along_the_growth_percent": 0.94, "mean_bonds_A": {"Nb–O": 1.982}, "mean_B_O_B_angles_degrees": {"in the plane": 165.8, "across the plane": 168.6}, "electronic_permittivity_r2scan": 6.3, "share_of_exact_exchange": 0.159, "orbitals_of_the_edges_r2scan": {"valence": {"O 2p": 0.47, "Ag 4d": 0.529}, "conduction": {"Nb 4d": 1.0}}, "gap_eV": {"r²SCAN": 1.689, "HSE06": 2.682, "dielectric-dependent hybrid": 2.632, "that hybrid with spin–orbit coupling": 2.588}, "structure_before_relaxing_A": {"symbols": ["O", "O", "O", "O", "O", "O", "O", "O", "O", "O", "O", "O", "Nb", "Nb", "Nb", "Nb", "K", "Ag", "K", "Ag"], "cell": [[5.524, 0.0, 0.0], [0.0, 5.524, 0.0], [0.0, 0.0, 7.991801]], "positions": [[1.2429, 1.5191, -0.199791], [4.0049, 1.2429, 0.199791], [1.5191, 4.2811, -0.199791], [4.2811, 4.0049, 0.199791], [0.276206, 0.0, 1.99795], [2.485794, 2.762, 1.99795], [1.2429, 1.5191, 4.195691], [4.0049, 1.2429, 3.796109], [1.5191, 4.2811, 4.195691], [4.2811, 4.0049, 3.796109], [-0.276206, 0.0, 5.99385], [3.038206, 2.762, 5.99385], [0.0, 0.0, 0.0], [2.762, 2.762, 0.0], [0.0, 0.0, 3.9959], [2.762, 2.762, 3.9959], [2.762, 0.0, 1.99795], [0.0, 2.762, 1.99795], [2.762, 0.0, 5.99385], [0.0, 2.762, 5.99385]]}, "structure_after_relaxing_A": {"symbols": ["O", "O", "O", "O", "O", "O", "O", "O", "O", "O", "O", "O", "Nb", "Nb", "Nb", "Nb", "K", "Ag", "K", "Ag"], "cell": [[5.524, 0.0, 0.0], [0.0, 5.524, 0.0], [0.0, 0.0, 7.998595]], "positions": [[1.240899, 1.521101, 7.789851], [4.001906, 1.239904, -8e-06], [1.522094, 4.284096, 7.998603], [4.283101, 4.002899, 0.208744], [0.102548, 0.170794, 1.999649], [2.591275, 2.6594, 1.999649], [1.240899, 1.521101, 4.208041], [4.001906, 1.239904, 3.999306], [1.522094, 4.284096, 3.999289], [4.283101, 4.002899, 3.790554], [5.421452, -0.170794, 5.998946], [2.932725, 2.8646, 5.998946], [-0.0, -0.0, 0.0], [2.762, 2.762, 0.0], [-0.0, -0.0, 3.999297], [2.762, 2.762, 3.999297], [2.789783, -0.027762, 1.999649], [0.019536, 2.742438, 1.999649], [2.734217, 0.027762, 5.998946], [-0.019536, 2.781562, 5.998946]]}}], "superlattice": {"thicknesses_A": {"Ba₀.₅Sr₀.₅TiO₃": 21.9, "K₀.₅Ag₀.₅NbO₃": 26.0}, "atoms_held": [1, 3, 6, 8, 11, 14, 17, 20, 23, 26, 29, 31, 34, 36, 39, 42, 45, 48, 51, 53, 56, 59, 63, 66, 70, 73, 76, 79, 82, 85, 89, 92, 95, 98, 102, 105, 108, 111, 115, 118], "structure_before_relaxing_A": {"symbols": ["O", "O", "O", "O", "O", "O", "O", "O", "O", "O", "O", "O", "O", "O", "O", "O", "O", "O", "O", "O", "O", "O", "O", "O", "O", "O", "O", "O", "O", "O", "O", "O", "O", "Ti", "Ti", "Ti", "Ti", "Ti", "Ti", "Ti", "Ti", "Ti", "Ti", "Ti", "Ba", "Ba", "Ba", "Sr", "Sr", "Sr", "Ba", "Ba", "Sr", "Sr", "Sr", "O", "O", "O", "O", "O", "O", "O", "O", "O", "O", "O", "O", "O", "O", "O", "O", "O", "O", "O", "O", "O", "O", "O", "O", "O", "O", "O", "O", "O", "O", "O", "O", "O", "O", "O", "O", "O", "O", "O", "Nb", "Nb", "Nb", "Nb", "Nb", "Nb", "Nb", "Nb", "Nb", "Nb", "Nb", "Nb", "Nb", "K", "K", "K", "Ag", "Ag", "Ag", "K", "K", "K", "K", "Ag", "Ag", "Ag"], "cell": [[5.524, 0.0, 0.0], [0.0, 5.524, 0.0], [0.0, 0.0, 47.883734]], "positions": [[1.359975, 1.402015, 47.883703], [1.359975, 1.402015, 7.959351], [1.359975, 1.402015, 15.918733], [4.16397, 1.401981, 7.959463], [4.16397, 1.401981, 15.918845], [1.36003, 4.122019, 47.883653], [1.36003, 4.122019, 7.959301], [1.36003, 4.122019, 15.918683], [4.164025, 4.121985, 7.959413], [4.164025, 4.121985, 15.918795], [5.52399, 5.523868, 1.989845], [5.52399, 5.523868, 9.949227], [5.52399, 5.523868, 17.908609], [2.761975, 2.762056, 1.989845], [2.761975, 2.762056, 9.949227], [2.761975, 2.762056, 17.908609], [1.359975, 1.402015, 3.979722], [1.359975, 1.402015, 11.939104], [1.359975, 1.402015, 19.898486], [4.16397, 1.401981, 3.97961], [4.16397, 1.401981, 11.938992], [4.16397, 1.401981, 19.898374], [1.36003, 4.122019, 3.979772], [1.36003, 4.122019, 11.939154], [1.36003, 4.122019, 19.898536], [4.164025, 4.121985, 3.97966], [4.164025, 4.121985, 11.939042], [4.164025, 4.121985, 19.898424], [1e-05, 0.000132, 5.969536], [1e-05, 0.000132, 13.928918], [2.762025, 2.761944, 5.969536], [2.762025, 2.761944, 13.928918], [2.762025, 2.761944, 21.8883], [0.0, 0.0, 0.0], [0.0, 0.0, 7.959382], [0.0, 0.0, 15.918764], [2.762, 2.762, 7.959382], [2.762, 2.762, 15.918764], [0.0, 0.0, 3.979691], [0.0, 0.0, 11.939073], [0.0, 0.0, 19.898455], [2.762, 2.762, 3.979691], [2.762, 2.762, 11.939073], [2.762, 2.762, 19.898455], [2.761997, 5.52397, 1.989845], [2.761997, 5.52397, 9.949227], [2.761997, 5.52397, 17.908609], [3.3e-05, 2.76202, 1.989845], [3.3e-05, 2.76202, 9.949227], [3.3e-05, 2.76202, 17.908609], [2.762003, 3e-05, 5.969536], [2.762003, 3e-05, 13.928918], [5.523967, 2.76198, 5.969536], [5.523967, 2.76198, 13.928918], [5.523967, 2.76198, 21.8883], [1.240899, 1.521101, 23.679205], [1.240899, 1.521101, 31.6778], [1.240899, 1.521101, 39.676395], [4.001906, 1.239904, 23.887941], [4.001906, 1.239904, 31.886536], [4.001906, 1.239904, 39.885131], [4.001906, 1.239904, 47.883726], [1.522094, 4.284096, 23.887957], [1.522094, 4.284096, 31.886552], [1.522094, 4.284096, 39.885147], [4.283101, 4.002899, 24.096693], [4.283101, 4.002899, 32.095288], [4.283101, 4.002899, 40.093883], [4.283101, 4.002899, 0.208744], [0.102548, 0.170794, 25.887598], [0.102548, 0.170794, 33.886193], [0.102548, 0.170794, 41.884788], [2.591275, 2.6594, 25.887598], [2.591275, 2.6594, 33.886193], [2.591275, 2.6594, 41.884788], [1.240899, 1.521101, 28.09599], [1.240899, 1.521101, 36.094585], [1.240899, 1.521101, 44.09318], [4.001906, 1.239904, 27.887255], [4.001906, 1.239904, 35.88585], [4.001906, 1.239904, 43.884445], [1.522094, 4.284096, 27.887238], [1.522094, 4.284096, 35.885833], [1.522094, 4.284096, 43.884428], [4.283101, 4.002899, 27.678503], [4.283101, 4.002899, 35.677098], [4.283101, 4.002899, 43.675693], [5.421452, 5.353206, 21.8883], [5.421452, 5.353206, 29.886895], [5.421452, 5.353206, 37.88549], [5.421452, 5.353206, 45.884085], [2.932725, 2.8646, 29.886895], [2.932725, 2.8646, 37.88549], [2.932725, 2.8646, 45.884085], [-0.0, 0.0, 23.887949], [-0.0, 0.0, 31.886544], [-0.0, 0.0, 39.885139], [2.762, 2.762, 23.887949], [2.762, 2.762, 31.886544], [2.762, 2.762, 39.885139], [2.762, 2.762, 0.0], [-0.0, 0.0, 27.887246], [-0.0, 0.0, 35.885841], [-0.0, 0.0, 43.884436], [2.762, 2.762, 27.887246], [2.762, 2.762, 35.885841], [2.762, 2.762, 43.884436], [2.789783, 5.496238, 25.887598], [2.789783, 5.496238, 33.886193], [2.789783, 5.496238, 41.884788], [0.019536, 2.742438, 25.887598], [0.019536, 2.742438, 33.886193], [0.019536, 2.742438, 41.884788], [2.734217, 0.027762, 21.8883], [2.734217, 0.027762, 29.886895], [2.734217, 0.027762, 37.88549], [2.734217, 0.027762, 45.884085], [5.504464, 2.781562, 29.886895], [5.504464, 2.781562, 37.88549], [5.504464, 2.781562, 45.884085]]}, "structure_after_relaxing_A": {"symbols": ["O", "O", "O", "O", "O", "O", "O", "O", "O", "O", "O", "O", "O", "O", "O", "O", "O", "O", "O", "O", "O", "O", "O", "O", "O", "O", "O", "O", "O", "O", "O", "O", "O", "Ti", "Ti", "Ti", "Ti", "Ti", "Ti", "Ti", "Ti", "Ti", "Ti", "Ti", "Ba", "Ba", "Ba", "Sr", "Sr", "Sr", "Ba", "Ba", "Sr", "Sr", "Sr", "O", "O", "O", "O", "O", "O", "O", "O", "O", "O", "O", "O", "O", "O", "O", "O", "O", "O", "O", "O", "O", "O", "O", "O", "O", "O", "O", "O", "O", "O", "O", "O", "O", "O", "O", "O", "O", "O", "O", "Nb", "Nb", "Nb", "Nb", "Nb", "Nb", "Nb", "Nb", "Nb", "Nb", "Nb", "Nb", "Nb", "K", "K", "K", "Ag", "Ag", "Ag", "K", "K", "K", "K", "Ag", "Ag", "Ag"], "cell": [[5.524, 0.0, 0.0], [0.0, 5.524, 0.0], [0.0, 0.0, 47.883734]], "positions": [[1.375818, 1.36702, 47.899473], [1.359975, 1.402015, 7.959351], [1.356454, 1.405069, 15.9125], [4.16397, 1.401981, 7.959463], [4.160473, 1.403362, 15.916692], [1.370382, 4.127981, 47.954476], [1.36003, 4.122019, 7.959301], [1.358127, 4.12578, 15.916893], [4.164025, 4.121985, 7.959413], [4.161692, 4.124572, 15.920247], [5.540312, 5.5414, 2.003693], [5.52399, 5.523868, 9.949227], [5.529755, 5.530672, 17.906649], [2.745125, 2.742396, 2.029808], [2.761975, 2.762056, 9.949227], [2.756946, 2.757564, 17.905526], [1.356125, 1.400222, 4.013462], [1.359975, 1.402015, 11.939104], [1.365085, 1.400633, 19.903813], [4.165751, 1.399975, 4.000566], [4.16397, 1.401981, 11.938992], [4.193009, 1.412592, 19.883257], [1.356528, 4.120656, 3.999168], [1.36003, 4.122019, 11.939154], [1.355529, 4.098821, 19.884872], [4.165564, 4.12072, 3.986549], [4.164025, 4.121985, 11.939042], [4.178155, 4.11167, 19.864619], [-0.003265, -0.004835, 5.978642], [1e-05, 0.000132, 13.928918], [2.765256, 2.764594, 5.983295], [2.762025, 2.761944, 13.928918], [2.790456, 2.78285, 21.908174], [-0.023108, 0.018438, 0.018238], [0.0, 0.0, 7.959382], [0.003308, -0.000274, 15.911611], [2.762, 2.762, 7.959382], [2.764452, 2.760588, 15.91455], [-0.00076, 0.00686, 4.000544], [0.0, 0.0, 11.939073], [-0.019011, 0.019077, 19.872918], [2.758243, 2.765018, 3.9896], [2.762, 2.762, 11.939073], [2.747184, 2.781249, 19.878663], [2.757929, 5.526798, 2.030433], [2.761997, 5.52397, 9.949227], [2.759268, 5.527544, 17.925143], [-0.0044, 2.767815, 2.033469], [3.3e-05, 2.76202, 9.949227], [-0.002903, 2.766863, 17.89995], [2.761698, 0.000272, 5.981696], [2.762003, 3e-05, 13.928918], [5.522971, 2.763754, 5.983142], [5.523967, 2.76198, 13.928918], [5.534778, 2.775365, 21.734201], [1.148163, 1.603068, 23.785208], [1.240899, 1.521101, 31.6778], [1.267226, 1.508097, 39.69094], [3.953423, 1.20743, 23.851103], [4.001906, 1.239904, 31.886536], [4.016397, 1.242273, 39.879917], [4.172281, 1.371968, 47.953614], [1.519366, 4.303266, 23.847246], [1.522094, 4.284096, 31.886552], [1.558082, 4.292757, 39.883937], [4.311226, 3.961642, 23.943511], [4.283101, 4.002899, 32.095288], [4.312328, 3.963461, 40.100534], [4.172392, 4.125993, 0.122622], [0.065634, 0.097833, 25.891687], [0.102548, 0.170794, 33.886193], [0.084029, 0.155737, 41.877601], [2.641817, 2.691056, 25.88247], [2.591275, 2.6594, 33.886193], [2.597639, 2.665128, 41.886381], [1.251909, 1.497518, 28.056897], [1.240899, 1.521101, 36.094585], [1.17982, 1.576481, 44.06112], [3.977819, 1.189701, 27.890943], [4.001906, 1.239904, 35.88585], [3.950461, 1.221487, 43.896334], [1.538104, 4.263171, 27.895404], [1.522094, 4.284096, 35.885833], [1.506761, 4.302589, 43.895395], [4.332088, 3.944725, 27.707641], [4.283101, 4.002899, 35.677098], [4.252914, 4.015236, 43.74387], [5.495837, 5.493385, 21.907447], [5.428382, 5.350267, 29.888806], [5.421452, 5.353206, 37.88549], [5.467289, 5.426141, 45.905525], [2.928465, 2.853841, 29.890151], [2.932725, 2.8646, 37.88549], [2.843385, 2.81459, 45.886232], [0.064806, 0.003847, 23.866845], [0.0, 0.0, 31.886544], [-0.072953, -0.014866, 39.945173], [2.81623, 2.731122, 23.876112], [2.762, 2.762, 31.886544], [2.687962, 2.770224, 39.820222], [2.752349, 2.782094, -0.101112], [-0.01203, 0.083577, 27.888507], [0.0, 0.0, 35.885841], [0.067501, 0.000762, 43.991166], [2.78468, 2.841338, 27.883882], [2.762, 2.762, 35.885841], [2.821119, 2.733213, 43.787247], [2.793317, 5.502139, 25.879867], [2.789783, 5.496238, 33.886193], [2.780979, 5.490555, 41.883458], [0.061567, 2.787976, 25.900052], [0.019536, 2.742438, 33.886193], [0.000862, 2.727903, 41.898015], [2.767105, -0.000656, 21.775804], [2.72881, 0.041519, 29.89551], [2.734217, 0.027762, 37.88549], [2.760765, 0.009949, 45.935958], [5.530072, 2.806839, 29.89304], [5.504464, 2.781562, 37.88549], [5.53167, 2.789132, 45.956719]]}}, "run_times": ["r²SCAN relaxation of a strained layer in the DFT code, 4 runs (20 atoms): 21 to 63 s each on 16 vCPUs (AMD EPYC, Intel Xeon).", "r²SCAN bands and permittivity of a strained layer in the DFT code, 2 runs (20 atoms): 45 to 145 s each on 16 vCPUs (AMD EPYC, Intel Xeon).", "r²SCAN, HSE06, dielectric-dependent hybrid and spin–orbit levels of a strained layer in the DFT code, 2 runs (20 atoms): 88 to 90 s each on 16 vCPUs (AMD EPYC).", "r²SCAN relaxation of the superlattice (120 atoms): 307 s on 16 vCPUs (AMD EPYC)."]}